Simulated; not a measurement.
{"formula": "Ca3ZnSn2", "space_group": "Pnma", "property": "relaxed structure and formation energy", "method": {"name": "r²SCAN", "program": "dft", "known_error": "On alloys and other crystals with few anions or none in our tests, it missed measured formation enthalpies by 0.05 eV per atom and volumes by 1.5% on average. Its competing phases and elements may have used any of our builds. Put on one zero, their energies agreed within 0.13 meV per atom in nine of ten, but about one magnetic run in fifty ended in another state."}, "notes": ["A learned potential took the relaxation's first steps, and DFT finished it. No distortion of lower symmetry was looked for, except any that an order of spins or orbitals brings, so the crystal may be unstable against one.", "The values with spin–orbit coupling rest on a further run, with no atom moved and the spins started along c. All the others leave it out.", "The hull is built from a list of measured and predicted phases of these elements, in the same method. Most of those were relaxed by a learned potential and then loosely by DFT, which in a few left the potential's cell as it was.", "The states at the Fermi level are averaged over about 0.1 eV.", "A label such as Ca1 counts that element's sites, in the structure's order.", "The formation energy is relative to fcc Ca, hcp Zn and grey Sn.", "Our list of phases has no other structure of this formula, so none was compared.", "r²SCAN puts grey tin, the reference for Sn, about 0.1 eV per atom too far below white tin, the metal (against the real difference in Mehl et al., arXiv:2010.07168). So a metal's formation energy can be about 0.1 eV too high for each Sn atom, as our fit to measured intermetallics also finds, with a wide scatter. That changes its energy above the hull only where elemental Sn is a competing phase."], "caution": "Some of these results are doubtful; see the notes after them.", "values": {"formation_energy_eV_per_atom": -0.645, "energy_above_hull_meV_per_atom": 33, "cohesive_energy_eV_per_atom": 3.02, "band_gap_eV": 0.0, "states_at_fermi_level_per_eV_per_atom": 0.4, "unenhanced_sommerfeld_coefficient_mJ_per_K2_per_mol_of_atoms": 0.94, "density_g_per_cm3": 4.03, "volume_Å3_per_atom": 29.07, "magnetic_order": "ferromagnetic", "kind_of_order_is_decided_in_this_method": false, "net_moment_μB_per_formula_unit": 0.25, "formation_energy_with_spin_orbit_eV_per_atom": -0.647, "band_gap_with_spin_orbit_eV": 0.0, "states_at_fermi_level_with_spin_orbit_per_eV_per_atom": 0.4, "dimensions_of_bonding": 3, "is_polar": false, "nearest_neighbours_Å": {"Zn–Sn": 2.7, "Ca–Zn": 3.12}, "neighbours": {"Ca1": "1 Zn at 3.23 Å, 5 Sn (2 at 3.25, 2 at 3.32 and 1 at 3.40 Å) and 5 Ca (2 at 3.99, 1 at 4.07 and 2 at 4.13 Å)", "Ca2": "2 Zn at 3.12 Å, 5 Sn (4 at 3.25 to 3.32 and 1 at 4.01 Å) and 3 Ca (1 at 3.79 and 2 at 3.93 Å)", "Ca3": "3 Zn (2 at 3.25 and 1 at 3.28 Å), 5 Sn (1 at 3.29 and 4 at 3.31 Å) and 6 Ca at 3.79 to 4.09 Å", "Zn": "3 Sn at 2.70 Å and 6 Ca at 3.12 to 3.28 Å", "Sn1": "1 Zn at 2.70 Å and 8 Ca (7 at 3.25 to 3.40 and 1 at 4.01 Å)", "Sn2": "2 Zn at 2.70 Å (113° apart) and 7 Ca at 3.25 to 3.32 Å"}, "lowest_mixture_of_other_formulas": [{"formula": "Ca2Sn", "space_group": "Pnma", "share_of_atoms": 0.5, "formation_energy_eV_per_atom": -0.766, "structure_is_from": "the Materials Project"}, {"formula": "CaZnSn", "space_group": "P6_3mc", "share_of_atoms": 0.5, "formation_energy_eV_per_atom": -0.59, "structure_is_from": "the Materials Project"}], "energy_above_that_mixture_meV_per_atom": 33}, "structure": {"cell": {"a": 12.458, "b": 4.508, "c": 12.421}, "sites": [["Ca", "4c", 0.0549, 0.25, 0.1205], ["Ca", "4c", 0.2115, 0.25, 0.8016], ["Ca", "4c", 0.3758, 0.25, 0.0581], ["Zn", "4c", 0.129, 0.25, 0.3693], ["Sn", "4c", 0.3071, 0.25, 0.4931], ["Sn", "4c", 0.4774, 0.25, 0.8138]], "relaxed_in": "r²SCAN", "before_relaxation": {"source": "a calculated one from the Alexandria database", "space_group": "Pnma", "cell": {"a": 12.544, "b": 4.547, "c": 12.314}, "sites": [["Ca", "4c", 0.0526, 0.25, 0.1205], ["Ca", "4c", 0.2135, 0.25, 0.801], ["Ca", "4c", 0.3754, 0.25, 0.0602], ["Zn", "4c", 0.1285, 0.25, 0.3709], ["Sn", "4c", 0.3072, 0.25, 0.4973], ["Sn", "4c", 0.4794, 0.25, 0.8133]]}}, "notes_on_the_results": {"notes": ["The relaxed crystal is itself among the listed phases, one from Alexandria.", "The magnetic order is undecided, since a rougher run with opposed spins, which are slight within the atomic spheres, ended near or below parallel spins and wasn't followed up. DFT often gives a metal weak moments that the real one lacks, so this one's may not be real."]}, "run_times": {"relaxation_and_ground_state": ["The learned potential PET-MAD, first guess at the structure, which DFT may not use (24 atoms): 10 s on 4 vCPUs (Intel Xeon).", "r²SCAN single point, 2 runs (24 atoms): 44 s (48 k-points, light settings) and 89 s (12 k-points, spin-polarised) on 4 vCPUs (Intel Xeon).", "r²SCAN single point, 12 runs (spin-polarised): from 16 s to 2.6 min (both of those: 24 atoms, 48 k-points, light settings) on 16 vCPUs, summing to 8.2 min.", "r²SCAN relaxation (24 atoms, 72 k-points, spin-polarised, 5 steps): 45 s on 16 vCPUs (AMD EPYC).", "r²SCAN single point with band energies (24 atoms, 126 k-points, bands at 81 k-points, spin-polarised): 75 s on 16 vCPUs (AMD EPYC).", "r²SCAN single point with density of states (24 atoms, 32 k-points, 256-point k-mesh for the density of states, spin-polarised): 1.9 min on 16 vCPUs (Intel Xeon).", "r²SCAN+SOC single point with density of states (24 atoms, 32 k-points, 256-point k-mesh for the density of states): 2.0 min on 16 vCPUs (AMD EPYC).", "Together these used 3.9 vCPU-hours."]}}